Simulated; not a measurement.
{"conductor": "TiN (rock salt)", "space_group": "Fm-3m (225)", "shape": "a free-standing (100) film", "atoms_in_the_bare_cut's_repeat": "Ti5N5", "nominal_thickness_nm_at_r²SCAN's_lattice": 1.06, "series": ["The (100) films of TiN (rock salt)", "Conductors' bare films of about 1.15 nm in thickness"], "about": "The ballistic conductance counts the channels that are open along the current, with the atoms at rest. It's the most that this perfect periodic structure could pass, with ideal contacts, and isn't a resistivity: a real line conducts far less once it's longer than a mean free path, and roughness can scatter its surface's states most.", "method": "Plane-wave PAW DFT in VASP, in r²SCAN, PBEsol and RPBE, at 450 eV, with the datasets N and Ti_pv, about 15 Å of vacuum and no dipole correction. The structure is r²SCAN's, and in PBEsol and RPBE it's scaled evenly to that method's own bulk volume, without being relaxed again. The self-consistent run, which gives the work function, has a Gaussian smearing of 0.06 eV, and k-points that span 60 Å or more. In its fixed potential we took the bands and their slopes at 872 k-points in r²SCAN, on a mesh that is 3 times as fine near the Fermi level. Our own script then continued each level linearly across its cell of that mesh, found the chemical potential at 300 K, and averaged the number of open channels over the electrons' energies. The bulk's values are calculated likewise, along the same direction. The nominal thickness is that of a layer that holds the conductor's atoms at the bulk's mean volume for an atom. The excess energy is at 0 K, over as much of the bulk crystal as its atoms make. 1 fΩ m² is 10⁻¹⁵ Ω m², and one quantum is 77.5 µS.", "structure_found_by": "It's a flat cut through the crystal. It keeps r²SCAN's bulk lattice along its plane, in the shortest repeat. PBEsol relaxed all its atoms, both as cut and from a shaken start with no symmetry. The shaken one ended no lower, to within 5 meV, so r²SCAN then relaxed the other. Longer repeats and other packings weren't searched, so it needn't be the lowest form, and a real film might reconstruct or break up. r²SCAN's relaxation has 0.1 eV of smearing, and k-points that span 40 Å or more. With those it also tried a start with parallel moments and one with mixed signs. No moment of 0.1 μB stayed that lowers the cell by 3 meV, so the final runs start with no spin.", "tests": "Our sums gave free electrons' exact conductance within 1% in one, two and three dimensions, but they can miscount at a node or a small gap, usually upwards, unless the mesh there is very fine. Several metals' bulk conductances are within about 1% of those that a second code, our DFT code, gave by another method, and CoSi's and CuAl2's within 3%. A finer mesh moved most tested bulks' by at most about 1%. In seven films, of Cu, Ru, Mo, NiAl, MoP, CoSi and NbAs, a cutoff of 600 eV, 5 Å more vacuum, denser k-points or a finer mesh for the bands moved r²SCAN's conductance by at most 1.1%, its excess energy by 0.4% and its work function by 0.03 eV (0.7%). ", "lab_check": "The conductance hasn't been checked against measurements. The work functions missed our check, on 24 clean faces of ten elements, in films of 1.5 nm or more, against Derry, Kern and Worth's recommended values (as arXiv:1902.07811 quotes them). On average r²SCAN's were 0.28 eV (5.9%) off, PBEsol's 0.20 eV (4.2%) and RPBE's 0.41 eV (8.7%), mostly too low, where our mark was 5%. Their changes between faces were 38 to 43% off, against a mark of 35%, though about 89% had the right sign.", "results": {"r²SCAN": {"ballistic_conductance_along": {"[011]": {"in_quanta_of_2e2_over_h_per_nm_of_width": 17.5, "per_area_of_the_cross_section_per_fOhm_m2": 1.28, "the_bulk's_per_fOhm_m2": 1.26, "over_the_bulk's": 1.02, "quanta_with_the_chemical_potential_shifted_by_eV": {"-0.2": 16.2, "-0.1": 16.9, "+0.1": 17.4, "+0.2": 17.4}, "conductivity_over_the_bulk's_if_all_states_had_one_lifetime": 0.959}, "[001]": {"in_quanta_of_2e2_over_h_per_nm_of_width": 16.1, "per_area_of_the_cross_section_per_fOhm_m2": 1.18, "the_bulk's_per_fOhm_m2": 1.13, "over_the_bulk's": 1.05, "quanta_with_the_chemical_potential_shifted_by_eV": {"-0.2": 15.1, "-0.1": 15.6, "+0.1": 16.1, "+0.2": 16.1}, "conductivity_over_the_bulk's_if_all_states_had_one_lifetime": 0.959}}, "density_of_states_at_the_chemical_potential_per_eV_and_atom_of_the_conductor": 0.418, "the_bulk's_density_of_states": 0.409, "work_function_eV": 2.76, "excess_energy_eV_per_atom": 0.166, "excess_energy_per_nominal_surface_J_m2": 1.48}, "PBEsol": {"lengths_scaled_by": 0.9933, "ballistic_conductance_along": {"[011]": {"in_quanta_of_2e2_over_h_per_nm_of_width": 17.6, "per_area_of_the_cross_section_per_fOhm_m2": 1.3, "the_bulk's_per_fOhm_m2": 1.27, "over_the_bulk's": 1.02, "quanta_with_the_chemical_potential_shifted_by_eV": {"-0.2": 16.3, "-0.1": 17.0, "+0.1": 17.5, "+0.2": 17.4}, "conductivity_over_the_bulk's_if_all_states_had_one_lifetime": 0.958}, "[001]": {"in_quanta_of_2e2_over_h_per_nm_of_width": 16.2, "per_area_of_the_cross_section_per_fOhm_m2": 1.19, "the_bulk's_per_fOhm_m2": 1.13, "over_the_bulk's": 1.05, "quanta_with_the_chemical_potential_shifted_by_eV": {"-0.2": 15.1, "-0.1": 15.7, "+0.1": 16.2, "+0.2": 16.0}, "conductivity_over_the_bulk's_if_all_states_had_one_lifetime": 0.958}}, "density_of_states_at_the_chemical_potential_per_eV_and_atom_of_the_conductor": 0.419, "the_bulk's_density_of_states": 0.404, "work_function_eV": 2.93, "excess_energy_eV_per_atom": 0.164, "excess_energy_per_nominal_surface_J_m2": 1.49}, "RPBE": {"lengths_scaled_by": 1.0095, "ballistic_conductance_along": {"[011]": {"in_quanta_of_2e2_over_h_per_nm_of_width": 17.4, "per_area_of_the_cross_section_per_fOhm_m2": 1.26, "the_bulk's_per_fOhm_m2": 1.23, "over_the_bulk's": 1.02, "quanta_with_the_chemical_potential_shifted_by_eV": {"-0.2": 16.0, "-0.1": 16.7, "+0.1": 17.2, "+0.2": 17.3}, "conductivity_over_the_bulk's_if_all_states_had_one_lifetime": 0.966}, "[001]": {"in_quanta_of_2e2_over_h_per_nm_of_width": 16.0, "per_area_of_the_cross_section_per_fOhm_m2": 1.16, "the_bulk's_per_fOhm_m2": 1.1, "over_the_bulk's": 1.06, "quanta_with_the_chemical_potential_shifted_by_eV": {"-0.2": 14.9, "-0.1": 15.4, "+0.1": 16.0, "+0.2": 16.0}, "conductivity_over_the_bulk's_if_all_states_had_one_lifetime": 0.966}}, "density_of_states_at_the_chemical_potential_per_eV_and_atom_of_the_conductor": 0.453, "the_bulk's_density_of_states": 0.44, "work_function_eV": 2.73, "excess_energy_eV_per_atom": 0.117, "excess_energy_per_nominal_surface_J_m2": 1.02}}, "agreement_on_the_conductance_per_area": {"[011]": {"range_across_methods_as_percent_of_their_mean": 3, "it_is": "within 3% of the bulk's in at least one method"}, "[001]": {"range_across_methods_as_percent_of_their_mean": 3, "it_is": "above the bulk's in every method"}}, "inside_the_film": {"about": "In r²SCAN. The shares of the conductance along [011] weigh each state by its projections on the atoms' spheres, which favour d orbitals.", "layers": 5, "spacings_of_the_top_layers_in_the_bulk_and_here_A": [[2.117, 2.091], [2.117, 2.122], [2.117, 2.122]], "percent_of_the_conductance_by_layer_from_the_top": [["TiN", 18.8], ["TiN", 21.7], ["TiN", 19.2], ["TiN", 21.7], ["TiN", 18.8]]}, "structure_in_r²SCAN": {"repeat_A": [[2.9943, 0.0, 0.0], [0.0, 2.9943, 0.0]], "currents'_directions": {"[011]": [1.0, 0.0, 0.0], "[001]": [0.707, 0.707, 0.0]}, "atoms_A": [["N", 1.497, 1.497, 7.452], ["Ti", 0.0, 0.0, 7.621], ["N", 0.0, 0.0, 9.63], ["Ti", 1.497, 1.497, 9.626], ["N", 1.497, 1.497, 11.75], ["Ti", 0.0, 0.0, 11.75], ["N", 0.0, 0.0, 13.87], ["Ti", 1.497, 1.497, 13.874], ["N", 1.497, 1.497, 16.048], ["Ti", 0.0, 0.0, 15.879]]}, "run_times": ["r²SCAN relaxation of a bulk crystal, in VASP, 2 runs (2 atoms): 19 to 41 s each on 16 vCPUs (AMD EPYC).", "r²SCAN bands of a bulk crystal, in VASP (2 atoms): 343 s on 16 vCPUs (Intel Xeon).", "PBEsol relaxation of a bulk crystal, in VASP, 2 runs (2 atoms): 12 to 13 s each on 16 vCPUs (AMD EPYC, Intel Xeon).", "PBEsol bands of a bulk crystal, in VASP (2 atoms): 87 s on 16 vCPUs (Intel Xeon).", "RPBE relaxation of a bulk crystal, in VASP, 2 runs (2 atoms): 11 to 15 s each on 16 vCPUs (AMD EPYC, Intel Xeon).", "RPBE bands of a bulk crystal, in VASP (2 atoms): 105 s on 16 vCPUs (Intel Xeon).", "PBEsol relaxation of a film, in VASP, 2 runs (10 atoms): 119 to 396 s each on 16 vCPUs (AMD EPYC, Intel Xeon).", "r²SCAN relaxation of a film, in VASP (10 atoms): 548 s on 16 vCPUs (Intel Xeon).", "r²SCAN single point of a film, in VASP, 2 runs (10 atoms): 364 to 485 s each on 16 vCPUs (Intel Xeon).", "r²SCAN bands of a film, in VASP (10 atoms): 3,534 s on 16 vCPUs (AMD EPYC).", "r²SCAN single point of a bulk crystal, in VASP (2 atoms): 57 s on 16 vCPUs (Intel Xeon).", "PBEsol bands of a film, in VASP (10 atoms): 873 s on 16 vCPUs (AMD EPYC).", "PBEsol single point of a bulk crystal, in VASP (2 atoms): 21 s on 16 vCPUs (Intel Xeon).", "RPBE bands of a film, in VASP (10 atoms): 1,130 s on 16 vCPUs (AMD EPYC).", "RPBE single point of a bulk crystal, in VASP (2 atoms): 18 s on 16 vCPUs (Intel Xeon)."]}